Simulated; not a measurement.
{"material": "amorphous Sn₇₁Al₂₉ oxide", "nominal_atomic_percent": {"Al": 10.16, "O": 64.97, "Sn": 24.87}, "how_its_cells_were_made": "The learned potential PET-MAD-S 1.6 cooled 6 melts of about 99 atoms (starting temperature 3300 to 4000 K) at 73 to 260 K/ps, with its pressure corrected to DFT's, to 45% of their starting temperature, and then to 300 K in a few ps. VASP, in r²SCAN+rVV10 without spin, then relaxed each glass's atoms and volume at 0 K. Springs kept the hot anions from pairing. So fast a quench leaves more disorder than a real glass has, and the composition may really crystallise or unmix.", "cell": "Number 4 of 6. One cell's values scatter about the glass's.", "atoms_in_the_cell": {"Al": 10, "O": 63, "Sn": 24}, "structure": {"method": "A learned potential's quench, last relaxed in r²SCAN+rVV10 by our DFT code.", "cubic_cell_side_angstrom": 10.61, "positions_angstrom": {"Al": [[1.53, 9.59, 8.26], [0.26, 10.3, 5.83], [0.51, 4.44, 7.03], [7.87, 3.02, 3.13], [6.24, 4.53, 8.56], [0.29, 4.84, 4.29], [9.81, 5.22, 9.29], [3.36, 6.32, 0.79], [0.67, 6.94, 0.9], [4.25, 7.21, 8.32]], "O": [[9.54, 0.81, 6.36], [6.76, 9.38, 5.61], [1.3, 8.95, 5.06], [3.71, 6.08, 9.65], [9.43, 0.44, 10.13], [0.8, 1.62, 1.29], [4.69, 3.7, 8.8], [5.93, 6.24, 8.48], [7.11, 1.5, 6.0], [7.05, 9.11, 0.33], [4.02, 2.98, 5.76], [8.33, 2.25, 1.6], [1.72, 5.39, 0.97], [3.73, 10.54, 5.6], [6.48, 1.33, 9.74], [4.39, 7.85, 1.34], [10.49, 3.54, 5.56], [8.02, 6.67, 6.0], [2.52, 8.19, 7.82], [7.46, 9.43, 8.26], [8.81, 1.7, 4.0], [7.93, 3.88, 4.82], [7.16, 4.11, 10.05], [4.57, 0.22, 0.54], [10.25, 8.43, 0.26], [0.02, 3.62, 2.82], [9.41, 9.44, 4.9], [1.77, 10.18, 9.89], [4.32, 5.19, 1.71], [4.43, 9.44, 3.36], [10.01, 10.26, 2.51], [6.87, 3.8, 7.14], [1.07, 0.82, 4.53], [9.54, 6.09, 3.93], [5.34, 2.72, 1.09], [10.04, 3.56, 10.2], [6.74, 10.36, 2.82], [3.35, 5.76, 7.06], [1.51, 0.34, 7.11], [4.49, 8.77, 9.39], [0.93, 5.34, 8.63], [9.46, 4.4, 7.72], [2.15, 7.61, 0.23], [6.69, 6.62, 0.78], [7.41, 4.67, 2.57], [8.29, 7.92, 2.31], [8.6, 6.81, 8.91], [1.94, 3.26, 7.39], [8.59, 1.96, 8.33], [2.59, 3.11, 10.27], [2.07, 4.69, 4.03], [3.49, 7.2, 4.88], [0.71, 5.88, 5.92], [10.48, 9.27, 7.64], [5.22, 7.98, 6.99], [6.13, 7.34, 3.83], [9.84, 5.99, 0.34], [6.24, 2.36, 3.58], [5.55, 4.96, 4.84], [2.02, 9.88, 1.92], [4.07, 0.95, 8.44], [0.82, 7.38, 2.6], [3.46, 1.44, 3.07]], "Sn": [[0.29, 10.27, 0.72], [5.0, 8.66, 5.13], [7.21, 7.48, 7.51], [6.21, 8.32, 2.08], [2.79, 4.55, 8.75], [7.79, 0.1, 4.66], [2.67, 10.36, 3.8], [3.24, 9.23, 0.45], [8.44, 7.49, 0.23], [3.06, 1.53, 6.79], [6.08, 4.73, 1.11], [10.53, 1.58, 3.09], [8.74, 2.9, 6.52], [0.95, 3.59, 0.91], [1.94, 7.37, 6.13], [3.62, 5.09, 5.08], [9.92, 8.17, 3.45], [9.1, 0.03, 8.17], [5.99, 3.08, 5.47], [5.97, 10.05, 9.54], [8.35, 2.34, 10.28], [4.44, 2.11, 10.02], [5.24, 1.1, 2.4], [7.52, 5.87, 4.28]]}}, "density": {"method": "The volume that VASP's r²SCAN+rVV10 gave after the learned potential's quench.", "known_error": "It was 4% from the measured density (root mean square) in 45 oxide glasses and dense films.", "g_per_cm3": 5.74}, "thermal_conductivity": {"method": "Calculated by the harmonic theory of Allen and Feldman, in r²SCAN+rVV10 without spin, by our plane-wave PAW DFT code. That relaxed the cell's atoms again at its volume, to 0.003 eV/Å, and found its force constants by perturbation theory, at 500 eV and Γ. They were interpolated to 4×4×4 wavevectors, with the long-ranged forces of the Born charges. A mode's diffusivity sums its couplings to the others by the heat flux, and we gave that sum's delta function a Gaussian's standard deviation of 1.3 meV, which is four spacings of the lower half of the modes. The modes have Bose–Einstein statistics, and the structure is frozen at every temperature. Anharmonicity, the long free paths of sound waves, any electrons' heat and a film's interfaces are left out.", "known_error": "It usually reads low, and it failed its check on films. For about 55 bulk oxide glasses at room temperature, it gave a median 0.8 of the measured value, and 0.65 to 1.1 for eight in ten. About a quarter of those were measured as diffusivities, which we multiplied by our own heat capacities. For 19 oxide and nitride films the median was 0.8 too, but that range was 0.5 to 1.6, and it predicted the changes between one laboratory's films no better than assuming none. In–Zn and In–Ga–Zn oxides read 0.45 to 0.75, and no oxide of Hf or Zr could be checked. Other temperatures are nearly unchecked, and the cold values can be much lower still, as Si₃N₄'s was at 100 K.", "at_300_k_w_per_m_k": 0.795, "along_x_y_and_z_at_300_k_w_per_m_k": [0.82, 0.819, 0.745], "by_temperature_w_per_m_k": {"100 K": 0.407, "150 K": 0.553, "200 K": 0.66, "250 K": 0.738, "300 K": 0.795, "400 K": 0.867, "500 K": 0.907, "600 K": 0.932}}, "dielectric_response": {"method": "Perturbation theory in r²SCAN+rVV10 by our DFT code, on a shifted 2×2×2 mesh, with the ions' part from the harmonic modes at Γ. One soft mode can dominate that part in a cell.", "known_error": "These weren't themselves checked against measurements. In 356 oxide cells both constants were a median 2% above those of a method in VASP, whose static constant erred by about 25% against measured oxides. That one was 1.6 to 1.8 times too high for five of nine films with much La or Zr, and only 0.4 to 0.6 of the four highest measured constants, those of Nb₂O₅, SrTa₂O₆, LaLuO₃ and a bismuth borate.", "electronic_dielectric_constant": 3.89, "static_dielectric_constant": 12.8, "mean_born_charges_e": {"Al": 3.03, "O": -2.01, "Sn": 4.01}}, "notes_on_the_results": {"remarks": ["1 of the 6 melts showed Bragg peaks at first, and ended amorphous only when cooled again, faster."]}, "run_times": ["r²SCAN+rVV10 relaxation, perturbation theory with a field and Allen–Feldman sums in our DFT code (97 atoms): 473 s on 16 vCPUs (AMD EPYC)."]}